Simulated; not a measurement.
{"material": "A free film of tetragonal (P4₂/nmc) ZrO2 with (112) faces, 8 layers of cations thick, in a 2×1 cell, at its crystal's own lattice, bare", "series": ["A free film of tetragonal (P4₂/nmc) ZrO2 with (112) faces, 8 layers of cations thick, at its crystal's own lattice, bare. What changes is the cell, in which a larger one allows more reconstructions.", "A free film of a compound in the phase tetragonal (P4₂/nmc) with (112) faces, 8 layers of cations thick, in a 2×1 cell, at its crystal's own lattice, bare. What changes is the compound."], "method": "Plane-wave PAW DFT in VASP 6.6.1, with static nuclei and a 600 eV cutoff, on a neutral periodic film of Zr32O64 with 14 Å of vacuum and a dipole correction. It was cut from the crystal's r²SCAN+rVV10 structure (indexed on a cell of 3.595, 3.595 and 5.204 Å at 90.0°, 90.0° and 90.0°), with a face of 10.167 × 7.275 Å at 90.0°. Energies are on a 1×1 k-mesh that is shifted off Γ. Levels are on a 1×2 one with Γ, which can miss a band's edge, and so are HSE06's energies, as differences from r²SCAN+rVV10's. One-shot HSE06 is HSE06's energy and levels on r²SCAN+rVV10's orbitals, without self-consistency. There is no vibrational energy, substrate or electrode. The learned potential PET-MAD, with an electrostatic term of ours, relaxed 624 arrangements of a face on 2 cuts of the crystal, with the inside held, and then 59 whole films. It also relaxed 16 starts made from the forms that like films take at another thickness or strain, in a smaller cell or in a like compound. With steps from PET-MAD, r²SCAN+rVV10 relaxed 8 structures, and this is the lowest that keeps the phase. The others ended +0.22, +0.24, +0.29, +0.75, +1.71, +2.03 and +2.86 eV from it. One that only DFT keeps may have little or no barrier against leaving its phase. No larger cell was searched, and no other phase unless this film or a like one fell into it. Every atom was free, with no symmetry. The other functionals' values are single points on that structure and on its crystal's. By our own marks, a film keeps its phase if at most a twentieth of its middle layers' bonds break, as few are new, and as vectors they lie within 0.3 Å of the crystal's on average, and keep 40% of the differences between their lengths. A bond that moves by over 1.2 Å counts as broken.", "known_errors": ["r²SCAN+rVV10's bare surface energies, as means over Wulff shapes, against 17 measured on oxides, nearly all by calorimetry on powders: 28% off on average (our mark is 25%), and 7 are too large in size; the changes between them are 79% off (mark 50%), and 37 of 49 go the right way. This missed our marks. The measurements disagree too: monoclinic ZrO2 has 3.45 J/m² by its heat of solution (Radha et al., 2009), and 1.93 by that of adsorbing water (Drazin and Castro, 2015).", "r²SCAN+rVV10's shifts of the outer atoms, against 18 from diffraction on TiO2, Al2O3, MgO and ZnO: 64% off on average (our mark is 40%), and 12 are too large in size; 16 of 18 have the right sign. This missed our marks.", "The crystals' ionisation energies in HSE06, one-shot or self-consistent, against 9 from photoemission on oxides and GaN: 7% off on average (our mark is 10%), and 3 are too large in size; the changes between them are 71% off (mark 50%), and 24 of 27 go the right way. This missed our marks.", "A search with twice the effort, from another seed, found a lower form, by over 0.02 J/m², in 0 of 40 bare films that keep their phase. The largest gain was 0.00 J/m², or 0% of their mean surface energy.", "The records give the forms so found, but a film with no such start may have missed as much.", "In PBEsol, Quantum ESPRESSO's energies for each area differ from VASP's by 1.1% on average, in 82 of our bare films.", "On average over the 319 of our bare ZrO2 films that had both, one-shot HSE06 differs from self-consistent HSE06 by 0.2% in the energy for each area, +0.05 eV (+0.6%) in the ionisation energy and +0.12 eV (+2.4%) in the gap."], "doubts": ["It was cut through a plane of cations, which left at least one face grooved or stepped, with its outer plane only partly filled. Its layers here are equal groups of cations in order of their heights as cut, and one may span two planes."], "thickness_at_the_crystal's_density_nm": 1.45, "r²SCAN+rVV10_phase": "Of the 160 bonds that its middle has as cut, it has broken 0, and it has made 0 new. As vectors they lie 0.11 Å from the crystal's, and have 86% of the differences between their lengths. The coordination there is 6.9. So it keeps its phase.", "energies": {"about": "The film's energy over that of its crystal, for the area of its two faces, so it's their mean.", "surface_energy_J_per_m2": {"r²SCAN+rVV10": 1.721, "r²SCAN": 1.482, "PBEsol": 1.381, "LDA": 1.6, "one-shot HSE06": 1.367, "spread_as_percent_of_the_main_value": 21}, "the_compound's_usual_phase": "monoclinic (P2₁/c)", "the_film's_energy_over_that_phase's_crystal_meV_per_cation": {"r²SCAN+rVV10": 557.5, "r²SCAN": 507.5, "PBEsol": 477.3, "LDA": 516.5, "one-shot HSE06": 491.1}, "its_own_crystal's_part_of_that_meV_per_cation": {"r²SCAN+rVV10": 60.9, "r²SCAN": 79.8, "PBEsol": 78.7, "LDA": 54.7, "one-shot HSE06": 96.6}}, "r²SCAN+rVV10_stress": {"about": "The film's stress beyond its crystal's, as the mean of its two faces. It's positive where a face would shrink, and x is along the cell's first axis.", "surface_stress_N_per_m": {"xx": -0.12, "yy": 4.65, "xy": -0.02}}, "levels_eV": {"the_top's_vacuum_over_the_bottom's": {"r²SCAN+rVV10": 0.0, "r²SCAN": 0.0, "PBEsol": 0.0, "LDA": 0.0}, "about_the_edges": "Against the vacuum beside each face. The film's own edges are its last filled and first empty levels, wherever in the film they lie. The crystal's edges are those of the bulk, placed by the mean potential at the middle layers' cations, so they leave out surface states and confinement.", "the_film's_own_edges": {"r²SCAN+rVV10": {"top": {"ionisation_energy": 6.4, "electron_affinity": 2.08}, "bottom": {"ionisation_energy": 6.4, "electron_affinity": 2.08}, "gap": 4.32}, "one-shot HSE06": {"top": {"ionisation_energy": 7.14, "electron_affinity": 1.6}, "bottom": {"ionisation_energy": 7.14, "electron_affinity": 1.6}, "gap": 5.54}}, "the_crystal's_edges": {"r²SCAN+rVV10": {"top": {"ionisation_energy": 6.72, "electron_affinity": 2.14}, "bottom": {"ionisation_energy": 6.73, "electron_affinity": 2.14}, "gap": 4.58}, "one-shot HSE06": {"top": {"ionisation_energy": 7.44, "electron_affinity": 1.64}, "bottom": {"ionisation_energy": 7.44, "electron_affinity": 1.65}, "gap": 5.8}}}, "r²SCAN+rVV10_structure": {"about": "Coordinations are Hoppe's effective ones, with their weighted bond lengths. An anion's charge is Bader's, with its hydrogens'. A face's anions are those down to 1.2 Å under its outer layer of cations.", "space_group_within_0.05_A": "P2_1/c", "its_cut_leaves_two_like_faces": true, "the_crystal": {"coordination": 6.7, "bond_A": 2.156, "bader_charge_e": 2.69, "anions": ["16 O on 4 cations at 2.23 Å, -1.34 e"]}, "layers_of_cations_from_the_top": {"coordination": [5.6, 6.8, 6.8, 6.9, 6.9, 6.8, 6.8, 5.6], "bond_A": [2.117, 2.154, 2.17, 2.165, 2.165, 2.17, 2.154, 2.116], "bader_charge_e": [2.63, 2.68, 2.69, 2.69, 2.69, 2.69, 2.68, 2.63]}, "each_face's_anions_and_any_foreign_ones_inside": {"top": ["2 O on 2 cations at 2.10 Å, -1.32 e", "6 O on 3 cations at 2.18 Å, -1.33 e", "4 O on 4 cations at 2.18 Å, -1.32 e"], "bottom": ["2 O on 2 cations at 2.09 Å, -1.32 e", "6 O on 3 cations at 2.18 Å, -1.33 e", "4 O on 4 cations at 2.18 Å, -1.32 e"]}, "cell_A": [[10.167, 0.0, 0.0], [0.0, 7.275, 0.0], [0.0, 0.0, 28.5]], "fractional_positions": {"O": "0.1116 0.8618 0.7540; 0.3880 0.3609 0.7538; 0.1277 0.3172 0.7477; 0.3721 0.8169 0.7476; 0.8880 0.0984 0.6978; 0.6119 0.5986 0.6977; 0.1319 0.6029 0.6909; 0.3679 0.1021 0.6908; 0.8874 0.5672 0.6898; 0.6122 0.0672 0.6893; 0.1304 0.0616 0.6809; 0.3692 0.5616 0.6808; 0.8687 0.8504 0.6342; 0.6298 0.3512 0.6338; 0.1270 0.3461 0.6305; 0.3718 0.8459 0.6304; 0.8747 0.3088 0.6241; 0.6240 0.8079 0.6238; 0.1166 0.8085 0.6207; 0.3818 0.3083 0.6206; 0.6285 0.0980 0.5715; 0.8689 0.5985 0.5715; 0.1272 0.0995 0.5671; 0.3704 0.5996 0.5669; 0.8784 0.0553 0.5583; 0.6184 0.5558 0.5576; 0.1209 0.5502 0.5565; 0.3766 0.0498 0.5564; 0.8728 0.3449 0.5072; 0.6250 0.8457 0.5069; 0.1231 0.8432 0.5051; 0.3748 0.3428 0.5050; 0.8748 0.7974 0.4950; 0.6231 0.2967 0.4949; 0.1250 0.2948 0.4930; 0.3728 0.7949 0.4928; 0.8767 0.0902 0.4435; 0.6210 0.5898 0.4435; 0.1186 0.5845 0.4422; 0.3785 0.0847 0.4417; 0.8703 0.5405 0.4331; 0.6271 0.0409 0.4329; 0.1286 0.0420 0.4285; 0.3688 0.5415 0.4285; 0.8820 0.8319 0.3794; 0.6164 0.3319 0.3792; 0.1237 0.3319 0.3761; 0.3749 0.8311 0.3760; 0.8714 0.2942 0.3695; 0.6271 0.7940 0.3695; 0.1300 0.7891 0.3661; 0.3685 0.2895 0.3658; 0.8689 0.5788 0.3192; 0.6300 0.0787 0.3191; 0.1119 0.0728 0.3106; 0.3870 0.5728 0.3103; 0.8674 0.0377 0.3092; 0.6314 0.5375 0.3090; 0.1113 0.5413 0.3023; 0.3875 0.0411 0.3023; 0.8712 0.3232 0.2524; 0.6278 0.8231 0.2523; 0.8886 0.7788 0.2461; 0.6104 0.2781 0.2460", "Zr": "0.2356 0.0742 0.7424; 0.2644 0.5740 0.7424; 0.0052 0.8334 0.6885; 0.0015 0.3253 0.6882; 0.4940 0.3328 0.6881; 0.4978 0.8257 0.6879; 0.7523 0.5806 0.6362; 0.7469 0.0805 0.6355; 0.2408 0.5825 0.6219; 0.2577 0.0823 0.6218; 0.9956 0.3205 0.5642; 0.5027 0.8202 0.5641; 0.9906 0.8223 0.5625; 0.5075 0.3226 0.5623; 0.7485 0.0718 0.5018; 0.7498 0.5718 0.5018; 0.2497 0.5682 0.4982; 0.2483 0.0683 0.4981; 0.0075 0.8178 0.4377; 0.4906 0.3176 0.4376; 0.0027 0.3201 0.4359; 0.4957 0.8198 0.4359; 0.7577 0.0575 0.3781; 0.7407 0.5573 0.3780; 0.2470 0.0591 0.3643; 0.2521 0.5591 0.3640; 0.9975 0.3143 0.3120; 0.5014 0.8142 0.3119; 0.9940 0.8073 0.3118; 0.5049 0.3069 0.3116; 0.7643 0.5672 0.2576; 0.7349 0.0669 0.2576"}}, "run_times": ["a crystal's r²SCAN+rVV10 relaxation in VASP, with steps from PET-MAD, 2 runs (12 atoms): 274 to 305 s each on 16 vCPUs (AMD EPYC).", "a search of the faces with the learned potential PET-MAD, 5 runs (48 to 96 atoms): 255 to 851 s each on 16 vCPUs (AMD EPYC, Intel Xeon).", "a film's r²SCAN+rVV10 relaxation in VASP, with steps from PET-MAD, 14 runs (48 to 96 atoms): 267 to 2,329 s each on 16 vCPUs (AMD EPYC, Intel Xeon).", "relaxations with the learned potential PET-MAD, 6 runs (48 to 96 atoms): 107 to 233 s each on 8 vCPUs (AMD EPYC, Intel Xeon).", "a film's single points in VASP, in r²SCAN+rVV10, r²SCAN, PBEsol and the LDA, with Bader's charges by critic2 (96 atoms): 1,677 s on 16 vCPUs (AMD EPYC).", "a film's one-shot HSE06 single point in VASP, after one in r²SCAN+rVV10 (96 atoms): 1,292 s on 32 vCPUs (Intel Xeon).", "a crystal's single points in VASP, in r²SCAN+rVV10, r²SCAN, PBEsol and the LDA, with Bader's charges by critic2 (24 atoms): 273 s on 8 vCPUs (AMD EPYC).", "a crystal's one-shot HSE06 single point in VASP, after one in r²SCAN+rVV10 (24 atoms): 191 s on 16 vCPUs (Intel Xeon).", "a crystal's single points in VASP, in r²SCAN+rVV10, r²SCAN, PBEsol and the LDA, with Bader's charges by critic2, 2 runs (12 atoms): 155 to 179 s each on 16 vCPUs (AMD EPYC).", "a crystal's one-shot HSE06 single point in VASP, after one in r²SCAN+rVV10, 2 runs (12 atoms): 183 to 197 s each on 8 vCPUs (AMD EPYC)."]}